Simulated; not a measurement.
{"fragment": "H", "formula": "H", "covered_by": "H*, 24 in the cell, or 17.6 a nm²", "face": "C54-TiSi₂(111)", "about": "Part of a network of reactions for the thermal atomic layer deposition of TiSi2 on itself. The slab was cut from the crystal at rev-vdW-DF2's lattice (a = 4.805, b = 8.267, c = 8.541 Å), and is 6.9 Å thick, with its lowest 42% of atoms held and Si outermost. In rev-vdW-DF2 it had the lowest surface energy of 26 endings of 9 low-index faces that aren't polar, each in its smallest cell, at chemical potentials midway between those of the film's equilibria with its two neighbouring solids. In rev-vdW-DF2's tests of this slab with Cl, CO and an adatom, a finer k-mesh than the energies' moved an energy of adsorption by up to 0.01 eV (1.1%), a wider cell (where the site was the same) by 0.006 eV (0.5%), and more held layers by 0.04 eV (3.5%), where the percentages are of those energies' mean size. The film is taken to be this form of the crystal, though it may grow in another, or be amorphous.", "method": "Plane-wave PAW DFT in our DFT code. rev-vdW-DF2 made the structures and vibrations, from starts that learned potentials proposed, and r²SCAN+rVV10, optB88-vdW and RPBE are single points on those structures. optB88-vdW is close kin to rev-vdW-DF2, so their agreement shows little. RPBE has no dispersion, so it binds large fragments too weakly, to the slab and to each other. A star marks what is adsorbed. Energies are electronic, with no zero-point energy unless they say so. PET-MAD ran with D3 dispersion. The slab is Ti24Si48, with its lowest 30 atoms held, in a cell of 1.36 nm² by 22.5 Å, with a dipole correction. Its k-mesh is 2×2 shifted for structures and 3×3 for energies, which are extrapolated from a Gaussian smearing of 0.2 eV. Each energy had a search for lower electronic states. rev-vdW-DF2's also tested for a magnet, and the other methods have spin only where it found one. In a bond or a structure the slab's atoms are marked (s) and the layer's (l), and z is from the slab's highest atom under the layer alone. Atoms count as bonded within 1.22 times the sum of their covalent radii plus 0.1 Å, and hollows of different stacking aren't told apart. Wavenumbers are with the slab held still, so by the reduced mass the stretch of a bond to one of its atoms is too low, by up to about half where that atom is much the lighter. The layer is held still too, so the stretch of a heavy atom's bond to one of its light atoms can be several times too low. The layer's copies are spectators, and whatever the equation names is added to them. Every structure has that same count, which stay whole on the slab but are arranged anew, and its energy is taken against the layer alone, as its own search arranged it, which needn't be the lowest way. What is added can squeeze the spectators into the rest of a small cell, which can cost more than on a wide face at this coverage. Only a metal atom that is added, bare or in a complex, may bond to spectators, and not if one of its ligands is their like. Any other bond to one counts as another species, and so as another step. Whether such a layer would form, or last at a process's temperature, isn't tested here.", "the_layer_alone_in_rev-vdW-DF2": {"copies_by_their_bonds": {"H to 1 Si and 1 Ti": 13, "H to 1 Si": 8, "H to 2 Ti": 2, "H to 1 Si and 2 Ti": 1}, "it_rebuilds_the_face": "It moves atoms of the slab by up to about 1.5 Å."}, "known_errors": ["Against 9 binding energies of H, O and small molecules on Ru, Rh and Ir, derived from measurements, the mean absolute error was 0.33 eV (29% of the mean size) in rev-vdW-DF2, 0.49 (43%) in r²SCAN+rVV10, 0.33 (29%) in optB88-vdW and 0.29 (25%) in RPBE. In rev-vdW-DF2, all of them were too strong. RPBE's error is mostly that of NH₃ and two alkanes, which it binds too weakly or not at all. In rev-vdW-DF2, 7 differences between them of over 0.2 eV (0.61 on average) were 25% off, and 100% had the right sign. So rev-vdW-DF2 missed our pass mark (0.2 eV and 25%, with differences under 50% off and 85% right in sign). Trends between faces are barely tested. No measured case had a halogen, a precursor or a large ligand, or was on Mo or a compound.", "That check is of clean faces. Among spectators only two values were checked, water's binding among O on Ru and CO's barrier to burning among O on Rh (with 0.44 of a layer, against the measured 0.5), and the mean absolute error was 0.18 eV (20% of the mean size) in rev-vdW-DF2, 0.33 (37%) in r²SCAN+rVV10, 0.18 (21%) in optB88-vdW and 0.27 (30%) in RPBE. These are too few for a pass.", "A lower arrangement may exist. A fragment that is no step's reactant has seldom had such a start.", "Of 161 random states and tops on covered faces, a search twice as long from another seed found one lower by over 0.1 eV for 29 (18%), by 1.12 eV at most, and only a higher one for 25. It found one for 1 of the 2 that had none.", "In 14 random cases with no spin in the narrower cells, VASP's r²SCAN+rVV10 gave the saddles' heights over their two ends within 0.008 eV of this program's on average (1.0% of their mean size), and 0.04 eV at worst."], "search": "The learned potential PET-MAD relaxed 124 starts, and then 64 changes to the lowest. Some were set aside, as a spectator rose out of contact with the slab (5 starts); one of the slab's atoms left its site (3 starts); it bonded to a spectator (2 starts). Another learned potential relaxed the lowest again. DFT relaxed 5 of the proposed structures.", "reaction": "0.5 H2(g) → H*", "its_energy_eV": {"covered": {"rev-vdW-DF2": -0.23, "r²SCAN+rVV10": -0.28, "optB88-vdW": -0.21, "RPBE": -0.07, "range": "0.21 eV, 106% of their mean size (0.07 eV without RPBE)", "signs": "agree"}, "clean": {"rev-vdW-DF2": -0.26, "r²SCAN+rVV10": -0.31, "optB88-vdW": -0.25, "RPBE": -0.13}}, "rise_from_the_clean_face_eV": {"rev-vdW-DF2": 0.03, "r²SCAN+rVV10": 0.03, "optB88-vdW": 0.04, "RPBE": 0.05, "range": "0.02 eV, of values near zero (0.01 eV without RPBE)", "signs": "too near zero to tell"}, "in_rev-vdW-DF2": {"bonded": "H to 1 Si and 1 Ti", "bonded_on_the_clean_face": "H to 1 Si and 1 Ti", "bonds_to_the_slab_Å": {"H1–Si(s)": [1.65], "H1–Ti(s)": [1.85]}, "bader_charge_e": -0.61, "work_function_eV": {"the_layer_alone": 4.68, "with_it": 4.69}, "wavenumbers_cm-1": "676 1276 1342", "to_the_nearest_spectators_Å": ["H1–H(l) 2.24", "H1–H(l) 2.35", "H1–H(l) 2.56"], "structure_Å": "H1 0.00 0.00 -0.38; Ti(s) -0.15 -0.01 -2.22; Si(s) -1.48 0.66 -0.07; H(l) -1.35 0.29 1.38; H(l) 0.99 2.10 0.02; H(l) 1.80 -1.72 0.22"}, "notes_on_the_results": {"doubts": ["H*, with the layer, moves an atom of the slab by about 1.49 Å, so it doesn't simply lie on the face as that was cut."]}, "run_times": ["a search for a fragment's layers with the learned potential PET-MAD (104 atoms): 2,263 s on 16 vCPUs (AMD EPYC).", "anneals by molecular dynamics, and relaxations with a learned potential, and not DFT (96 atoms): 98 s on one shared H100.", "relaxations with a learned potential, and not DFT, 2 runs (96 to 97 atoms): 1 s each on one shared H100.", "rev-vdW-DF2 relaxation of a slab in our DFT code, 10 runs (96 to 97 atoms): 48 to 143 s each on 16 vCPUs (AMD EPYC, Intel Xeon).", "rev-vdW-DF2 single point on a slab in our DFT code, with a search for lower electronic states, 4 runs (96 to 97 atoms): 70 to 570 s each on 16 vCPUs (AMD EPYC, Intel Xeon).", "a search for a fragment's poses with the learned potential PET-MAD (73 atoms): 61 s on 16 vCPUs (AMD EPYC).", "a search for a fragment's poses among spectators with the learned potential PET-MAD (97 atoms): 616 s on 16 vCPUs (AMD EPYC).", "r²SCAN+rVV10 single point on a slab in our DFT code, with a search for lower electronic states, 2 runs (96 to 97 atoms): 83 to 174 s each on 16 vCPUs (AMD EPYC, Intel Xeon).", "optB88-vdW single point on a slab in our DFT code, with a search for lower electronic states, 2 runs (96 to 97 atoms): 31 to 46 s each on 16 vCPUs (AMD EPYC).", "RPBE single point on a slab in our DFT code, with a search for lower electronic states, 2 runs (96 to 97 atoms): 37 to 71 s each on 16 vCPUs (AMD EPYC, Intel Xeon).", "rev-vdW-DF2 force constants of an adsorbate by finite differences in our DFT code (97 atoms): 85 s on 16 vCPUs (Intel Xeon)."]}